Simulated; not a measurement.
{"formula": "Sr2CaMg2", "space_group": "P2_1/m", "property": "electric field gradients and quadrupole couplings", "method": {"name": "r²SCAN", "program": "dft", "known_error": "In our tests on 74 crystals, 83 quadrupole couplings of various elements lay typically 10% from the measured ones, and within 25% four times in five, though small ones can be far off."}, "notes": ["The gradients are for atoms at rest. Vzz is the tensor's principal value of largest size. A coupling is the size of eQVzz/h, for the isotope's tabulated quadrupole moment Q (Stone, IAEA, INDC(NDS)-0833, 2021). A site's number counts its element's sites in the structure's order."], "caution": "Some of these results are doubtful; see the notes after them.", "structure": {"cell": {"a": 7.545, "b": 5.798, "c": 9.62, "beta": 109.82}, "sites": [["Sr", "2e", 0.1085, 0.25, 0.3961], ["Sr", "2e", 0.1392, 0.25, 0.9261], ["Ca", "2e", 0.5635, 0.25, 0.768], ["Mg", "2e", 0.6036, 0.25, 0.4364], ["Mg", "2e", 0.6222, 0.25, 0.126]], "relaxed_in": "r²SCAN", "starting_structure": "a calculated one from the Alexandria database"}, "values": {"sites": {"Sr1": {"Vzz_1e21_V_per_m2": -2.5, "asymmetry": 0.45, "isotope": "87Sr", "quadrupole_coupling_size_MHz": 18.4, "highest_NQR_line_MHz": 3.02}, "Sr2": {"Vzz_1e21_V_per_m2": 1.58, "asymmetry": 0.42, "isotope": "87Sr", "quadrupole_coupling_size_MHz": 11.7, "highest_NQR_line_MHz": 1.92}, "Ca": {"Vzz_1e21_V_per_m2": 1.65, "asymmetry": 0.32, "isotope": "43Ca", "quadrupole_coupling_size_MHz": 1.63, "highest_NQR_line_MHz": 0.346}, "Mg1": {"Vzz_1e21_V_per_m2": 0.48, "asymmetry": 0.06, "Vzz_axis": "at 80° to its shortest bond (to Mg)", "isotope": "25Mg", "quadrupole_coupling_size_MHz": 2.29, "highest_NQR_line_MHz": 0.685}, "Mg2": {"Vzz_1e21_V_per_m2": 0.47, "asymmetry": 0.33, "Vzz_axis": "at 90° to its shortest bond (to Mg)", "isotope": "25Mg", "quadrupole_coupling_size_MHz": 2.26, "highest_NQR_line_MHz": 0.664}}}, "ground_state": {"method": "r²SCAN", "program": "dft", "energy_above_hull_meV_per_atom": 80, "magnetic_order": "none"}, "notes_on_the_results": {"notes": ["At Sr1, Sr2 and Ca, a coarser mesh of k-points may change the gradient by up to a quarter, or by 0.04 × 10²¹ V/m² where it is small."]}, "run_times": {"this_property": ["r²SCAN single point with electric field gradients, 2 runs (10 atoms): 20 s (490 k-points) and 22 s (960 k-points) on 16 vCPUs."]}}